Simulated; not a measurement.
{"formula": "Mg8InGa2", "space_group": "C2/m", "property": "electric field gradients and quadrupole couplings", "method": {"name": "r²SCAN", "program": "dft", "known_error": "In our tests on 74 crystals, 83 quadrupole couplings of various elements lay typically 10% from the measured ones, and within 25% four times in five, though small ones can be far off."}, "notes": ["The gradients are for atoms at rest. Vzz is the tensor's principal value of largest size. A coupling is the size of eQVzz/h, for the isotope's tabulated quadrupole moment Q (Stone, IAEA, INDC(NDS)-0833, 2021). A site's number counts its element's sites in the structure's order.", "Spin–orbit coupling is left out, which can move the gradients at and beside In. In our tests it moved some heavy elements' by next to nothing, and Bi's in Bi₂Se₃ by over half."], "caution": "Some of these results are doubtful; see the notes after them.", "structure": {"cell": {"a": 15.953, "b": 4.559, "c": 7.058, "beta": 114.97}, "sites": [["Mg", "4i", 0.0971, 0, 0.4645], ["Mg", "4i", 0.1742, 0, 0.9313], ["Mg", "4i", 0.3186, 0, 0.7306], ["Mg", "4i", 0.4708, 0, 0.2445], ["In", "2a", 0, 0, 0], ["Ga", "4i", 0.3145, 0, 0.3271]], "relaxed_in": "r²SCAN", "starting_structure": "a calculated one from the Alexandria database"}, "values": {"sites": {"Mg1": {"Vzz_1e21_V_per_m2": 1.23, "asymmetry": 0.38, "isotope": "25Mg", "quadrupole_coupling_size_MHz": 5.92, "highest_NQR_line_MHz": 1.73}, "Mg2": {"Vzz_1e21_V_per_m2": -0.32, "asymmetry": 0.39, "isotope": "25Mg", "quadrupole_coupling_size_MHz": 1.52, "highest_NQR_line_MHz": 0.443}, "Mg3": {"Vzz_1e21_V_per_m2": -0.65, "asymmetry": 0.01, "isotope": "25Mg", "quadrupole_coupling_size_MHz": 3.14, "highest_NQR_line_MHz": 0.941}, "Mg4": {"Vzz_1e21_V_per_m2": 0.73, "asymmetry": 0.43, "isotope": "25Mg", "quadrupole_coupling_size_MHz": 3.52, "highest_NQR_line_MHz": 1.02}, "In": {"Vzz_1e21_V_per_m2": -4.01, "asymmetry": 0.29, "isotope": "115In", "quadrupole_coupling_size_MHz": 74.8, "highest_NQR_line_MHz": 12.4}, "Ga": {"Vzz_1e21_V_per_m2": 2.62, "asymmetry": 0.73, "Vzz_axis": "at 55° to its shortest bond (to Mg)", "isotope": "69Ga", "quadrupole_coupling_size_MHz": 10.8, "highest_NQR_line_MHz": 5.88}}}, "ground_state": {"method": "r²SCAN", "program": "dft", "energy_above_hull_meV_per_atom": 31, "magnetic_order": "none"}, "notes_on_the_results": {"notes": ["By Löwdin's projections, Ga's p orbital along the axis of Vzz holds 1.25 electrons, and the two across it 1.33 each on average. These counts move charge from anions to cations, so they compare only between sites with like neighbours, and to about 0.03 electron. In our tests an imbalance of under 0.2 electron followed the gradient poorly.", "At Mg1, Mg2, Mg3, Mg4 and In, a coarser mesh of k-points may change the gradient by up to a quarter, or by 0.04 × 10²¹ V/m² where it is small."]}, "run_times": {"this_property": ["r²SCAN single point with electric field gradients, 2 runs (11 atoms): 11 s (384 k-points) and 18 s (972 k-points) on 16 vCPUs (AMD EPYC).", "r²SCAN single point (11 atoms, 384 k-points): 15 s on 16 vCPUs (AMD EPYC).", "Together these used 12 vCPU-minutes."]}}